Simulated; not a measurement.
{"formula": "C18H16Cl2N4Pd", "space_group": "P-1", "property": "Bader charges", "method": {"name": "r²SCAN+rVV10, with Bader's analysis of the density", "program": "our DFT code", "known_error": "In our tests on over 100 crystals, our DFT code's and VASP's mean charges of an element differed by 0.01 e in the median, and by about 0.3 e at most, in perchlorates, where our DFT code's match a calculation with all the electrons."}, "notes": ["Sites are numbered by element in the order of the structure's list, and are given only where an element's atoms differ by 0.05 e or more.", "A Bader charge is not an oxidation state: in a salt it's usually smaller, and in an alloy it also counts how the atoms share the space.", "Our own script averages the atoms' charges, and gives any maximum of the density on a bond between two like atoms of a non-metal or metalloid to those atoms.", "The remaining notes are on the crystal's structure and ground state.", "In a crystal of molecules, the gap in r²SCAN+rVV10 was typically 35 to 45% narrower than by G₀W₀ in our tests."], "structure": {"cell": {"a": 7.019, "b": 7.688, "c": 9.459, "alpha": 106.61, "beta": 99.63, "gamma": 115.42}, "sites": [["N", "2i", 0.1614, 0.8729, 0.8918], ["N", "2i", 0.3161, 0.7833, 0.7231], ["H", "2i", 0.0449, 0.6443, 0.4366], ["H", "2i", 0.1394, 0.9452, 0.6895], ["H", "2i", 0.141, 0.5833, 0.1949], ["H", "2i", 0.1898, 0.2141, 0.5376], ["H", "2i", 0.2625, 0.7545, 0.0515], ["H", "2i", 0.286, 0.1523, 0.2929], ["H", "2i", 0.463, 0.646, 0.8412], ["H", "2i", 0.4743, 0.3434, 0.7925], ["Pd", "1a", 0, 0, 0], ["C", "2i", 0.193, 0.8742, 0.758], ["C", "2i", 0.2129, 0.6768, 0.4418], ["C", "2i", 0.2664, 0.7772, 0.9448], ["C", "2i", 0.2678, 0.6427, 0.3062], ["C", "2i", 0.3646, 0.7215, 0.8412], ["C", "2i", 0.3576, 0.2456, 0.5427], ["C", "2i", 0.3742, 0.7493, 0.5848], ["C", "2i", 0.4104, 0.2118, 0.4059], ["C", "2i", 0.4826, 0.6819, 0.3135], ["Cl", "2i", 0.139, 0.2689, 0.9157]], "relaxed_in": "r²SCAN+rVV10", "starting_structure": "a measured one from the Crystallography Open Database"}, "values": {"mean_charges_e": {"N": -1.32, "H": 0.09, "Pd": 0.74, "C": 0.23, "Cl": -0.56}, "charges_of_unlike_sites_e": {"N1": -1.25, "N2": -1.38, "H1": 0.05, "H2": 0.14, "H3": 0.09, "H4": 0.03, "H5": 0.12, "H6": 0.08, "H7": 0.15, "H8": 0.08, "C1": 1.07, "C2": -0.02, "C3": 0.45, "C4": -0.02, "C5": 0.36, "C6": -0.03, "C7": 0.32, "C8": -0.01, "C9": -0.04}, "mean_basin_volumes_Å3": {"N": 11.4, "H": 6.1, "Pd": 18.8, "C": 10.7, "Cl": 30.9}}, "ground_state": {"method": "r²SCAN+rVV10", "program": "our DFT code", "energy_above_hull_meV_per_atom": 224, "magnetic_order": "none"}, "run_times": {"this_property": ["Our DFT code, r²SCAN+rVV10 single point with Bader charges (41 atoms, 100 k-points): 26 s on 16 vCPUs (AMD EPYC)."]}}